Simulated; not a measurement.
{"material": "amorphous SiO₂/largely crystalline HfO₂ with an oxide layer of 50% Sc and 50% Zr", "family": "dipole layers between amorphous silica and largely crystalline hafnia", "design": {"dopant": "Sc", "codopant": "Zr", "share": 50}, "added_cations_1e14_per_cm2": {"Sc": 3.63, "Zr": 3.63}, "method": "Learned potentials made this structure. NEP89 quenched the two films, and PET-MAD relaxed them, and then, with every mass set to 25 u, melted the middle of the stack at 5000 K, held it at 3200 K for 4.5 ps, cooled it to 1400 K in 9 ps and then to 100 K, and relaxed it. r²SCAN at 500 eV (PAW, Γ point, dipole correction) then relaxed it for up to 12 steps, towards 0.12 eV/Å. Atoms tagged 0 stayed where the potentials put them, and those tagged 2 moved as one body. The undoped stacks' and crystalline oxides' values were calculated beforehand in the DFT code, with the same PAW files. A threshold shift is the vacuum step of a blank, which is the same stack with a layer of HfO₂, less this stack's.", "check_against_measurements": "This method missed its check: for six elements, differences between mean shifts were 0.32 V off, where 0.25 was allowed and predicting no change gives 0.44. That supports a large change's direction, and not its size. The other quantities are unchecked. Measured with Sc alone, in other stacks: −0.05 V for a whole film of its oxide, with fixed charge taken out (Adachi et al., ECS Transactions 11(4), 157, 2007). No measured shift was compared for Zr.", "limits": "There is no silicon channel, gate metal or fixed charge, and the layer was put at the interface by hand. The potentials have no explicit long-range electrostatics. PET-MAD's energies favour large dipoles more than r²SCAN's do, so it probably exaggerates differences between layers. The slab's free faces can set its gap. The melt's height is fixed by an assumed volume for each oxide, which the added thickness mostly repeats.", "note": "This is one small glass. Its step scatters from glass to glass by 0.6 to 1.2 V, depending on the layer, so only the mean of many is a prediction. A state's shares are as the DFT code divides it among the atoms, and another division would give other shares.", "zero_of_the_shifts": "The blank only adds HfO₂ to HfO₂, which should shift nothing, yet its vacuum step lies 0.26 ± 0.05 V from that of the stack with no layer, for an unknown cause. So the zero of these shifts is unsure by about that much, and those from the blank were mostly more negative than the measured ones. This layer's mean shift is negative from the blank and positive from the stack with no layer, so the calculation doesn't show which way it moves a threshold.", "threshold_shift_of_all_cells_V": {"mean": -0.01, "standard_error": 0.059, "cells": 127, "mean_from_the_stack_with_no_layer": 0.251}, "r2SCAN": {"vacuum_step_hafnia_less_silica_eV": -1.444, "slab_gap_eV": 4.214, "highest_filled_state_shares": {"Si": 0.01, "O": 0.95, "Hf": 0.04, "Sc": 0.0, "Zr": 0.01}, "lowest_empty_state_shares": {"Si": 0.01, "O": 0.25, "Hf": 0.1, "Sc": 0.55, "Zr": 0.09}, "threshold_shift_V": -0.53, "largest_force_left_eV_per_angstrom": 0.171, "dopants": {"Sc": {"effective_coordination_number": 4.79, "oxygen_bond_angstrom": 2.104, "share_of_its_oxygens_on_Si": 0.32, "share_of_its_oxygens_on_Hf": 0.73}, "Zr": {"effective_coordination_number": 5.53, "oxygen_bond_angstrom": 2.104, "share_of_its_oxygens_on_Si": 0.33, "share_of_its_oxygens_on_Hf": 0.67}}, "Si_O_Si_bridges": 41, "oxygens_on_one_Si": 14, "O_O_bonds": 0}, "structure_from_the_learned_potentials": {"cell_angstrom": [10.5, 10.5, 29.0], "elements": "Si Si O O O Si O Si Si O O Si O O Si O O O O O O Si O O Si Si Si Si O O O Si O O O O Si O Si O O O O O Si O O O Si O O Si O Si O O Si O O O Si O Si O O O O O Si O Si O O O O Hf O Hf O Hf O O Hf O Hf Hf O O Hf O O O Hf O Hf O Hf O O O Hf O Hf O Hf Hf O Hf O O O O O O O O O O O O Hf O O O O Hf Hf O O Hf O O O Hf Hf Hf O Hf O O Hf O O O O O Sc Zr O O O Sc O Zr Zr Zr O Sc O O Sc O O O O O", "tags": "0110110001000111101101101011110110011101111111001001001110100000110001002121111122221222211212122111112211122121112121212212121212222122211122111111111111111111111111", "positions_angstrom": [[5.265, 9.789, 6.232], [7.342, 5.913, 9.153], [5.945, 6.061, 14.542], [4.364, 3.748, 6.637], [1.783, 4.496, 11.046], [8.301, 3.818, 14.419], [2.082, 4.79, 7.287], [4.171, 7.804, 8.245], [0.012, 1.104, 6.959], [7.031, 0.055, 13.323], [4.382, 6.175, 7.964], [0.307, 8.926, 5.967], [2.952, 1.602, 7.442], [6.185, 9.084, 11.221], [9.827, 7.63, 11.128], [5.419, 8.562, 13.634], [9.421, 5.005, 17.821], [5.263, 8.869, 7.609], [7.462, 6.716, 17.446], [6.358, 7.14, 9.436], [6.665, 4.502, 8.757], [5.502, 7.722, 10.655], [1.784, 2.917, 9.161], [0.81, 10.486, 6.07], [5.76, 9.804, 12.625], [8.231, 9.89, 6.204], [1.582, 8.838, 12.585], [8.785, 5.996, 16.732], [3.073, 2.354, 12.022], [6.979, 2.864, 14.575], [0.596, 0.721, 8.457], [8.138, 4.124, 11.375], [9.677, 3.643, 11.118], [3.448, 6.298, 5.596], [4.139, 8.991, 5.306], [2.835, 7.821, 12.619], [3.146, 0.773, 11.622], [7.992, 5.519, 10.58], [2.056, 1.378, 8.775], [0.589, 8.619, 11.348], [9.169, 8.246, 9.788], [0.698, 8.589, 13.898], [0.004, 6.199, 10.786], [6.888, 3.141, 10.89], [0.255, 4.673, 10.415], [4.637, 0.38, 12.156], [1.498, 8.148, 5.176], [10.365, 4.466, 8.763], [7.694, 10.228, 14.803], [6.758, 9.815, 5.545], [2.825, 8.132, 7.387], [5.794, 3.478, 9.671], [8.307, 6.558, 8.056], [2.994, 7.885, 5.779], [4.092, 8.027, 9.858], [2.845, 0.666, 10.012], [3.226, 3.9, 11.481], [8.932, 0.849, 6.596], [8.761, 7.527, 12.323], [9.318, 9.075, 5.278], [3.603, 5.219, 6.857], [0.397, 2.699, 6.848], [4.455, 2.186, 7.243], [5.073, 0.924, 6.406], [4.396, 4.0, 10.338], [9.213, 0.318, 15.078], [5.297, 2.321, 8.642], [10.45, 8.149, 7.385], [1.056, 3.74, 7.957], [5.518, 6.653, 11.862], [9.045, 8.014, 8.215], [8.076, 9.159, 7.637], [1.98, 5.692, 23.764], [1.354, 5.286, 17.717], [8.976, 5.692, 23.761], [6.284, 2.091, 16.576], [8.96, 9.59, 20.15], [3.904, 5.889, 19.772], [3.177, 5.911, 15.067], [7.316, 0.296, 19.724], [8.969, 2.882, 23.82], [1.975, 0.441, 23.77], [0.227, 1.733, 23.398], [0.231, 0.48, 21.815], [7.115, 5.66, 19.638], [8.983, 9.571, 22.301], [8.981, 0.443, 23.772], [0.226, 3.206, 22.012], [3.728, 6.981, 23.396], [5.433, 4.57, 20.251], [3.863, 4.97, 17.948], [5.478, 8.131, 23.824], [8.93, 8.361, 18.527], [5.474, 0.441, 23.757], [10.368, 9.076, 15.554], [7.236, 0.474, 21.814], [1.979, 4.319, 22.293], [4.449, 1.512, 15.136], [5.138, 3.764, 15.95], [2.032, 9.894, 20.205], [2.702, 6.514, 16.841], [3.778, 9.933, 17.812], [8.974, 4.317, 22.295], [7.214, 5.728, 21.814], [2.253, 3.447, 18.232], [1.68, 9.03, 18.342], [9.768, 3.165, 14.573], [5.471, 4.321, 22.297], [1.98, 2.884, 23.821], [8.92, 4.383, 20.17], [1.978, 8.134, 23.822], [0.125, 2.689, 18.179], [8.247, 5.167, 15.431], [5.34, 10.097, 20.062], [7.233, 8.452, 22.012], [6.686, 0.263, 15.938], [5.473, 5.689, 23.775], [8.754, 6.833, 19.802], [3.716, 0.472, 21.809], [1.899, 2.708, 16.31], [5.479, 9.563, 22.293], [5.471, 2.882, 23.821], [2.184, 2.245, 19.971], [3.729, 8.448, 22.004], [1.169, 0.348, 15.545], [3.723, 1.732, 23.39], [3.528, 0.72, 19.57], [3.725, 3.196, 21.996], [5.634, 7.039, 19.558], [7.227, 6.981, 23.398], [0.231, 8.452, 22.002], [0.233, 5.729, 21.809], [7.221, 3.202, 22.002], [0.11, 5.705, 19.497], [0.231, 6.985, 23.392], [1.98, 9.57, 22.295], [3.732, 5.725, 21.812], [8.56, 3.093, 18.547], [8.027, 4.492, 12.95], [1.994, 4.842, 20.079], [7.224, 1.735, 23.392], [8.983, 8.131, 23.824], [8.406, 2.354, 16.681], [10.214, 9.657, 17.617], [3.884, 4.575, 12.826], [6.719, 1.789, 18.538], [4.909, 3.157, 14.115], [4.163, 6.654, 13.489], [9.712, 7.289, 16.527], [2.112, 10.386, 12.465], [1.748, 8.26, 16.461], [5.237, 8.587, 18.295], [8.109, 8.638, 14.868], [5.769, 5.579, 16.537], [10.393, 1.942, 16.036], [2.957, 0.932, 16.377], [4.74, 7.262, 16.818], [7.236, 7.322, 13.503], [3.1, 7.511, 18.809], [3.923, 2.071, 17.964], [0.441, 1.161, 19.772], [7.162, 9.33, 18.297], [0.446, 7.609, 19.095], [6.869, 4.343, 18.012], [8.939, 1.611, 19.83], [1.723, 0.61, 18.16]]}, "structure_after_r2SCAN": {"cell_angstrom": [10.5, 10.5, 29.0], "elements": "Si Si O O O Si O Si Si O O Si O O Si O O O O O O Si O O Si Si Si Si O O O Si O O O O Si O Si O O O O O Si O O O Si O O Si O Si O O Si O O O Si O Si O O O O O Si O Si O O O O Hf O Hf O Hf O O Hf O Hf Hf O O Hf O O O Hf O Hf O Hf O O O Hf O Hf O Hf Hf O Hf O O O O O O O O O O O O Hf O O O O Hf Hf O O Hf O O O Hf Hf Hf O Hf O O Hf O O O O O Sc Zr O O O Sc O Zr Zr Zr O Sc O O Sc O O O O O", "tags": "0110110001000111101101101011110110011101111111001001001110100000110001002121111122221222211212122111112211122121112121212212121212222122211122111111111111111111111111", "positions_angstrom": [[5.265, 9.789, 6.232], [7.305, 5.936, 9.136], [5.563, 6.114, 14.624], [4.364, 3.748, 6.637], [1.752, 4.627, 10.928], [8.049, 4.254, 14.443], [2.082, 4.79, 7.287], [4.171, 7.804, 8.245], [0.012, 1.104, 6.959], [6.833, 0.309, 13.182], [4.382, 6.175, 7.964], [0.307, 8.926, 5.967], [2.952, 1.602, 7.442], [6.068, 9.194, 11.17], [9.699, 7.687, 11.164], [5.355, 8.689, 13.625], [8.834, 5.534, 17.771], [5.263, 8.869, 7.609], [6.87, 7.21, 16.998], [6.315, 7.158, 9.458], [6.665, 4.502, 8.757], [5.451, 7.784, 10.655], [1.79, 2.918, 9.15], [0.81, 10.486, 6.07], [5.623, 9.915, 12.561], [8.231, 9.89, 6.204], [1.338, 9.128, 12.665], [8.32, 6.56, 16.635], [2.976, 2.51, 11.972], [6.667, 3.397, 14.7], [0.596, 0.721, 8.457], [8.087, 4.188, 11.362], [9.641, 3.736, 11.157], [3.448, 6.298, 5.596], [4.139, 8.991, 5.306], [2.633, 8.161, 12.786], [2.985, 0.92, 11.64], [7.958, 5.574, 10.558], [2.056, 1.378, 8.775], [0.416, 8.715, 11.431], [9.102, 8.275, 9.787], [0.431, 8.963, 13.97], [-0.077, 6.277, 10.815], [6.884, 3.164, 10.875], [0.196, 4.76, 10.403], [4.395, 0.38, 12.194], [1.498, 8.148, 5.176], [10.365, 4.466, 8.763], [7.436, 10.533, 14.675], [6.758, 9.815, 5.545], [2.825, 8.132, 7.387], [5.78, 3.492, 9.675], [8.307, 6.558, 8.056], [2.994, 7.885, 5.779], [4.04, 8.037, 9.847], [2.812, 0.692, 10.029], [3.165, 4.039, 11.445], [8.932, 0.849, 6.596], [8.591, 7.588, 12.336], [9.318, 9.075, 5.278], [3.603, 5.219, 6.857], [0.397, 2.699, 6.848], [4.455, 2.186, 7.243], [5.073, 0.924, 6.406], [4.408, 4.068, 10.368], [8.877, 0.74, 15.035], [5.297, 2.321, 8.642], [10.45, 8.149, 7.385], [1.056, 3.74, 7.957], [5.39, 6.782, 11.919], [9.045, 8.014, 8.215], [8.076, 9.159, 7.637], [1.318, 6.325, 23.898], [0.798, 5.915, 17.817], [8.313, 6.325, 23.894], [5.996, 2.342, 16.47], [8.334, 10.222, 20.221], [3.256, 6.494, 19.883], [3.002, 6.209, 15.208], [6.655, 0.9, 19.816], [8.306, 3.516, 23.954], [1.312, 1.074, 23.904], [-0.436, 2.366, 23.532], [-0.432, 1.113, 21.948], [6.476, 6.23, 19.882], [8.32, 10.204, 22.434], [8.318, 1.076, 23.906], [-0.437, 3.839, 22.146], [3.065, 7.615, 23.53], [4.743, 5.174, 20.404], [3.311, 5.588, 18.061], [4.815, 8.765, 23.957], [8.359, 9.051, 18.546], [4.811, 1.074, 23.89], [10.022, 9.518, 15.564], [6.573, 1.108, 21.948], [1.316, 4.952, 22.427], [4.084, 2.07, 15.31], [4.873, 4.132, 16.321], [1.387, 10.452, 20.327], [2.217, 7.022, 16.86], [3.17, 10.569, 17.93], [8.31, 4.95, 22.428], [6.551, 6.361, 21.948], [1.57, 3.996, 18.448], [1.107, 9.627, 18.414], [9.439, 3.524, 14.754], [4.808, 4.954, 22.431], [1.318, 3.517, 23.955], [8.326, 5.026, 20.275], [1.315, 8.767, 23.956], [-0.443, 3.329, 18.428], [8.148, 5.795, 15.158], [4.7, 10.714, 20.201], [6.57, 9.085, 22.145], [6.368, 0.528, 15.775], [4.81, 6.323, 23.909], [8.079, 7.422, 19.628], [3.053, 1.106, 21.943], [1.333, 3.261, 16.488], [4.816, 10.196, 22.427], [4.808, 3.515, 23.955], [1.484, 2.808, 20.214], [3.066, 9.081, 22.137], [0.838, 0.819, 15.664], [3.06, 2.365, 23.524], [2.852, 1.323, 19.756], [3.062, 3.829, 22.129], [5.031, 7.6, 19.588], [6.564, 7.614, 23.532], [-0.432, 9.085, 22.135], [-0.43, 6.362, 21.943], [6.558, 3.835, 22.136], [-0.521, 6.33, 19.479], [-0.432, 7.618, 23.526], [1.317, 10.203, 22.429], [3.069, 6.358, 21.946], [7.952, 3.712, 18.629], [7.866, 4.674, 12.891], [1.351, 5.449, 20.189], [6.561, 2.368, 23.526], [8.32, 8.765, 23.958], [8.005, 2.748, 16.838], [9.662, 10.27, 17.587], [3.636, 4.856, 12.799], [6.121, 2.295, 18.475], [4.585, 3.899, 14.423], [3.973, 6.927, 13.492], [9.273, 7.855, 16.675], [1.815, 10.672, 12.444], [1.256, 8.753, 16.567], [4.585, 9.153, 18.355], [7.938, 8.972, 14.744], [5.169, 6.068, 16.736], [9.966, 2.301, 16.23], [2.524, 1.588, 16.539], [4.179, 7.859, 16.864], [7.149, 7.364, 13.612], [2.539, 8.116, 18.868], [3.196, 2.7, 18.253], [-0.237, 1.758, 19.928], [6.528, 9.904, 18.388], [-0.161, 8.259, 19.233], [6.347, 5.022, 18.293], [8.24, 2.254, 19.966], [1.063, 1.212, 18.302]]}, "run_times": ["melt and quench of 2 cells with the learned potential PET-MAD, 64 runs (166 atoms): 2,042 to 5,586 s each on 4 vCPUs (AMD EPYC, Intel Xeon).", "r²SCAN relaxation, 128 runs (166 atoms): 121 to 901 s each on 16 vCPUs (AMD EPYC, Intel Xeon).", "HSE06 single point, 4 runs (166 atoms): 577 to 1,641 s each on 16 vCPUs (AMD EPYC, Intel Xeon)."]}